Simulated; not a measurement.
{"formula": "MgAu2Sb", "space_group": "P4/mmm", "property": "orbital make-up of the electronic states", "method": {"name": "r²SCAN, with Löwdin's projections of the states", "program": "our DFT code", "known_error": "In our tests on 61 crystals, our DFT code and VASP agreed within 0.05 eV on a centre and 1 point on a share nine times in ten, but another choice of orbitals often changes a share by 10 to 60% of itself, and typically moves a centre by 0.1 eV, or by 0.3 for an early metal's d and 0.7 for a metal's p."}, "notes": ["Our DFT code projects the states on free atoms' orbitals, made orthogonal by Löwdin's method, and our own script averages over energy, so counts and shares are approximate.", "A shell's centre is the mean energy of the middle 80% of its filled states, over all its element's atoms, and its marks are the means around their 10% and 90% points. Its count includes its share of the bonds, so a formally empty shell has one too.", "Energies are from the Fermi level, and states are counted down to −12 eV, or −17 for Sb 5s and Sb 5p. A shell may have gaps between its marks, so its centre is a mean and needn't be a level. Weight in a distant band can pull a mark far out, and the centre too.", "Densities of states are of both spins, and are converged to about 5%, except beside narrow peaks and in dips. Those at the Fermi level are averaged over about 0.1 eV, so beside a steep edge they take in its tail.", "The rest of the states lies in shells that aren't named, such as most elements' outer s, or in no orbital, as between the atoms. Most metals' empty p shells aren't projected on, so their neighbours' counts and shares take in part of that weight.", "These states are calculated without spin–orbit coupling, which would split Au 5d and Sb 5p."], "values": {"filled_shells": {"Au 5d": {"electrons_per_atom": 9.8, "centre_eV": -4.79, "lower_mark_eV": -6.1, "upper_mark_eV": -3.4}, "Sb 5s": {"electrons_per_atom": 1.9, "centre_eV": -9.4, "lower_mark_eV": -11.5, "upper_mark_eV": -3.0}, "Sb 5p": {"electrons_per_atom": 3.8, "centre_eV": -3.62, "lower_mark_eV": -6.9, "upper_mark_eV": -0.6}}, "states_at_the_fermi_level_per_eV_per_atom": 0.28, "mean_states_per_eV_per_atom_in_ranges_from_the_fermi_level": {"−1.5 to 0 eV": 0.34, "−0.3 to 0 eV": 0.27, "0 to 0.3 eV": 0.28, "0 to 1.5 eV": 0.27}, "shares_at_the_fermi_level_percent": {"Sb 5p": 58, "Au 5d": 12, "Sb 5s": 2, "the rest": 28}, "states_at_the_fermi_level_per_eV_per_atom_of_its_element": {"Au 5d": 0.067, "Sb 5s": 0.025, "Sb 5p": 0.64}}, "structure": {"cell": {"a": 3.722, "c": 5.763}, "sites": [["Mg", "1a", 0, 0, 0], ["Au", "2h", 0.5, 0.5, 0.2369], ["Sb", "1b", 0, 0, 0.5]], "relaxed_in": "r²SCAN", "starting_structure": "a calculated one from the Alexandria database"}, "ground_state": {"method": "r²SCAN", "program": "our DFT code", "energy_above_hull_meV_per_atom": 150, "magnetic_order": "none"}, "notes_on_the_results": {"notes": ["Within 1.5 eV of the Fermi level the density of states, per eV and atom and averaged over about 0.1 eV, is highest (0.44) at the lower end of that range. Within 1.5 eV of the Fermi level it is lowest (0.22) at +1.30 eV.", "The remaining notes are on the crystal's structure and ground state.", "The crystal's relaxation began in space group Pmmm with 4 atoms in the primitive cell, and ended within 0.03 Å of the higher symmetry of space group P4/mmm."]}, "run_times": {"this_property": ["Our DFT code, r²SCAN single point with density of states (4 atoms, 600 k-points, 3,888-point k-mesh for the density of states): 67 s on 4 vCPUs (Intel Xeon)."]}}